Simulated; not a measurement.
{"formula": "YSe2S", "space_group": "Cmcm", "property": "Bader charges", "method": {"name": "r²SCAN+rVV10, with Bader's analysis of the density", "program": "our DFT code", "known_error": "In our tests on over 100 crystals, our DFT code's and VASP's mean charges of an element differed by 0.01 e in the median, and by about 0.3 e at most, in perchlorates, where our DFT code's match a calculation with all the electrons."}, "notes": ["A Bader charge is not an oxidation state: in a salt it's usually smaller, and in an alloy it also counts how the atoms share the space.", "Our own script averages the atoms' charges, and gives any maximum of the density on a bond between two like atoms of a non-metal or metalloid to those atoms.", "Electrons between the atoms, as in an electride, count as an atom's unless the density has a maximum there."], "values": {"mean_charges_e": {"Y": 1.97, "Se": -0.3, "S": -1.36}, "mean_basin_volumes_Å3": {"Y": 14.0, "Se": 24.1, "S": 25.2}}, "structure": {"cell": {"a": 3.833, "b": 23.759, "c": 3.844}, "sites": [["Y", "4c", 0, 0.1757, 0.25], ["Se", "4c", 0, 0.5742, 0.25], ["Se", "4c", 0, 0.9258, 0.25], ["S", "4c", 0, 0.2946, 0.25]], "relaxed_in": "r²SCAN+rVV10", "starting_structure": "a calculated one from the Alexandria database"}, "ground_state": {"method": "r²SCAN+rVV10", "program": "our DFT code", "energy_above_hull_meV_per_atom": 0, "magnetic_order": "none"}, "run_times": {"this_property": ["Our DFT code, r²SCAN+rVV10 single point with Bader charges (8 atoms, 640 k-points): 9 s on 16 vCPUs (AMD EPYC)."]}}